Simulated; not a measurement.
{"formula": "Cu3(OH)2F4", "space_group": "P2_1/c", "property": "magnetic ground state among collinear orders", "method": {"name": "r²SCAN+U (U = 3 eV on Cu)", "program": "dft", "known_error": "It can choose the wrong order, or give one to a crystal that really has none, and on three antiferromagnets of divalent Cu in our tests, r²SCAN with a U made the strongest coupling 1.3 to 1.9 times the measured one. Its competing phases and elements may have used one too. Put on one zero, their energies agreed within 0.13 meV per atom in nine of ten, but about one magnetic run in fifty ended in another state."}, "notes": ["The moments are spins alone, and a site's is that within a sphere whose radius is about 0.4 of its atom's shortest bond.", "A label such as Cu1 counts that element's sites, in the structure's order.", "In our tests on five chlorides and bromides, the gap in r²SCAN with a U was up to 1.5 eV too narrow. We have tested no fluoride, whose gap may be several eV too narrow."], "caution": "Some of these results are doubtful; see the notes after them.", "structure": {"cell": {"a": 5.489, "b": 4.775, "c": 9.849, "beta": 121.38}, "sites": [["Cu", "2a", 0, 0, 0], ["Cu", "4e", 0.335, 0.0423, 0.8245], ["O", "4e", 0.3327, 0.1736, 0.0143], ["H", "4e", 0.3335, 0.1291, 0.5427], ["F", "4e", 0.0378, 0.208, 0.1801], ["F", "4e", 0.3254, 0.6472, 0.1505]], "relaxed_in": "r²SCAN+U (U = 3 eV on Cu)", "starting_structure": "a measured one from the Crystallography Open Database"}, "values": {"magnetic_order": "antiferromagnetic", "kind_of_order_is_decided_in_this_method": false, "net_moment_μB_per_formula_unit": 0.0, "site_moments_μB": {"Cu1": [0.77, -0.77], "Cu2": [0.77, -0.77], "O": [0.08, -0.08], "F2": [0.05, -0.05]}, "list_of_orders": [{"order": "spins opposed in none of the Cu2–Cu2 pairs at 2.98 Å, half of the Cu1–Cu2 pairs at 3.12 Å, all at 3.50 Å and half of the Cu2–Cu2 pairs at 3.96 Å", "energy_meV_per_magnetic_atom": -6.2}, {"order": "the ground state's order (spins opposed in none of the Cu2–Cu2 pairs at 2.98 Å, none of the Cu1–Cu2 pairs at 3.12 Å, all at 3.50 Å and all of the Cu2–Cu2 pairs at 3.96 Å)", "energy_meV_per_magnetic_atom": -5.9}, {"order": "spins opposed in all of the Cu2–Cu2 pairs at 2.98 Å, half of the Cu1–Cu2 pairs at 3.12 Å, all at 3.50 Å and none of the Cu2–Cu2 pairs at 3.96 Å", "energy_meV_per_magnetic_atom": -5.7}, {"order": "parallel spins", "energy_meV_per_magnetic_atom": 0}]}, "ground_state": {"method": "r²SCAN+U", "program": "dft", "energy_above_hull_meV_per_atom": 0}, "notes_on_the_results": {"notes": ["By their coarse meshes of k-points, the list's energies can be several meV off.", "The magnetic order is undecided, since the lowest states are too close to rank with confidence. One of them has a net moment of 1.0 μB per formula unit, and the values are for another. Spins are parallel out to 3.12 Å, and opposed in all of the Cu1–Cu2 pairs at 3.50 Å and in all of the Cu2–Cu2 pairs at 3.73 Å. The spins form alternating (010) layers, 2.4 Å apart.", "No state is clearly lower than this one, of those found from 21 collinear starts. The list's distances and energies, per Cu, are from rougher runs with fewer k-points, on the structure relaxed from parallel spins. With the two compared states relaxed and with the full k-points, this state lies 6.3 meV per Cu below parallel spins. The gap depends on the order: in r²SCAN+U and on the same k-points, another state, with a net moment of 1.0 μB per formula unit, has a gap that is 0.09 eV wider. The list leaves out further states, from −5.3 up.", "The electrons with a U may settle in several states, and this is the lowest that a search found in this cell."]}}